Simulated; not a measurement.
{"formula": "Rb3Pb2US6", "space_group": "C2/m", "property": "Bader charges", "method": {"name": "r²SCAN+rVV10, with Bader's analysis of the density", "program": "our DFT code", "known_error": "In our tests on over 100 crystals, our DFT code's and VASP's mean charges of an element differed by 0.01 e in the median, and by about 0.3 e at most, in perchlorates, where our DFT code's match a calculation with all the electrons."}, "notes": ["A Bader charge is not an oxidation state: in a salt it's usually smaller, and in an alloy it also counts how the atoms share the space.", "Our own script averages the atoms' charges, and gives any maximum of the density on a bond between two like atoms of a non-metal or metalloid to those atoms.", "The values leave out spin–orbit coupling.", "The remaining notes are on the crystal's structure and ground state.", "A partly filled 5f shell has several states in r²SCAN, and a calculation can end in one that is up to 0.1 eV per atom above the lowest, with another gap and another ranking of the magnetic orders.", "The ground state's moments on uranium are the spins alone, without the orbital moments that spin–orbit coupling brings. The real moments on uranium, and their order, may be quite different, or they may vanish.", "r²SCAN puts the filled 5f levels of uranium too high and the empty ones too low, so the real gap may be much wider than r²SCAN's.", "With spin–orbit coupling a gap in r²SCAN+rVV10 is usually too narrow, so it needn't be nearer the real one than the gap without.", "r²SCAN+rVV10 can choose the wrong magnetic order, or give one to a crystal that really has none."], "caution": "The crystal's structure or ground state is in some doubt; see the notes after the results.", "structure": {"cell": {"a": 7.331, "b": 12.644, "c": 7.854, "beta": 107.94}, "sites": [["Rb", "2a", 0, 0, 0], ["Rb", "4g", 0, 0.3224, 0], ["Pb", "4h", 0, 0.1653, 0.5], ["U", "2d", 0, 0.5, 0.5], ["S", "4i", 0.269, 0, 0.702], ["S", "8j", 0.2158, 0.3496, 0.6975]], "relaxed_in": "r²SCAN+rVV10", "starting_structure": "a calculated one from the Alexandria database"}, "values": {"mean_charges_e": {"Rb": 0.8, "Pb": 1.07, "U": 2.18, "S": -1.12}, "mean_basin_volumes_Å3": {"Rb": 28.0, "Pb": 25.3, "U": 18.7, "S": 32.2}}, "ground_state": {"method": "r²SCAN+rVV10", "program": "our DFT code", "energy_above_hull_meV_per_atom": 0, "magnetic_order": "ferromagnetic", "kind_of_order_is_decided_in_this_method": false}, "notes_on_the_results": {"notes": ["The remaining notes are on the crystal's structure and ground state.", "The magnetic order is undecided, since the lowest states are too close to rank with confidence. The spins lie 7.3 Å or more apart and hardly couple, so they would be paramagnetic at all but the lowest temperatures.", "The gap depends on the order: in r²SCAN+rVV10 and on the same k-points, another state, with opposed spins and no net moment, has a gap that is 0.08 eV wider."]}, "run_times": {"this_property": ["Our DFT code, r²SCAN+rVV10 single point with Bader charges (12 atoms, 180 k-points, spin-polarised): 30 s on 16 vCPUs (AMD EPYC)."]}}